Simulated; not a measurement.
{"formula": "Cs2Ni3S4", "space_group": "P6_3/mmc", "property": "point defect", "of": {"defect": "F on S's site", "site": ["S", "4f", "1/3", "2/3", 0.6548]}, "method": {"name": "r²SCAN+rVV10 supercell at one k-point, searched from several starting structures in PBEsol, corrected for its size, and set against HSE06's band edges", "program": "VASP 6.6.1, with our DFT code for the band edges and the permittivity, and pydefect 0.10.1 for the correction"}, "notes": ["F₂ is taken as no richer than at 1000 K and 1 bar, and all else is at 0 K.", "The remaining notes are on the crystal's structure and ground state.", "The gap in r²SCAN+rVV10 is typically 20 to 30% too narrow, by our tests."], "caution": "Some of these results are doubtful; see the notes after them.", "values": {"host_band_gap_eV": 2.38, "stable_charges": [1, 0, -1], "transition_levels": [{"charges": "+1/0", "above_valence_band_eV": 0.82, "below_conduction_band_eV": 1.56}, {"charges": "0/-1", "above_valence_band_eV": 1.97, "below_conduction_band_eV": 0.41}], "formation_energy_with_fermi_level_at_valence_band_top_eV": {"+1": 0.92, "0": 1.75, "-1": 3.72}, "formation_energy_with_fermi_level_in_mid_gap_eV": 1.75, "growth_for_these_energies": {"favours_the_defect": "most", "chemical_potentials_from_elements_at_0_K_eV": {"F": -3.64, "S": -0.77}, "in_equilibrium_with": ["solid CsF from the Materials Project", "solid Ni₃S₂ from the Materials Project"]}, "unpaired_electrons": {"+1": 0, "0": 1, "-1": 0}, "capture_of_a_carrier": {"charge_before": 1, "captures": "electron", "zero_phonon_line_eV": 1.56, "relaxation_energy_eV": 0.36, "mean_phonon_energy_meV": 19, "huang_rhys_factor": 19.3, "classical_barrier_to_nonradiative_capture_eV": 0.99, "emission_peak_if_radiative_eV": 1.19, "emission_width_at_300_K_eV": 0.33}}, "structure": {"cell": {"a": 5.81, "c": 14.951}, "sites": [["Cs", "4f", "1/3", "2/3", 0.0877], ["Ni", "6h", 0.8337, 0.6674, 0.25], ["S", "4e", 0, 0, 0.1548], ["S", "4f", "1/3", "2/3", 0.6548]], "relaxed_in": "r²SCAN+rVV10", "starting_structure": "a calculated one from the Materials Project"}, "ground_state": {"method": "r²SCAN+rVV10", "program": "our DFT code", "energy_above_hull_meV_per_atom": 0, "magnetic_order": "none"}, "notes_on_the_results": {"notes": ["Charges from +1 to −1 were calculated, in a supercell of 54 atoms whose images lie 10.1 Å apart. There, at one mean-value k-point, away from Γ, VASP relaxed ten defect structures with PBEsol, and then, with r²SCAN+rVV10, the best at each charge that the defect held. A relaxation stops, often at its first step in the second functional, once it is predicted to gain under 4 meV more in the first or 8 meV in the second, and that gain is counted. One that runs out of steps may have up to 50 meV left. The size correction (after Kumagai and Oba) uses a static permittivity of 6.4 to 8.9 by axis. Of two sites it is on the one that is lowest at a charge of +1, by 0.02 eV in PBEsol. Its other charges were started only there, and on another site its levels may differ.", "Aligned by the mean electrostatic potential, HSE06's valence-band top lies 0.76 eV below r²SCAN+rVV10's, and its conduction-band bottom 0.53 eV above r²SCAN+rVV10's, whose gap is 1.09 eV with the supercell's settings. Unless it is said below, a deep level stays put while those edges move, so its depth changes by that edge's shift.", "At a charge of +1, it has 3 Ni at 2.12 to 2.15 Å, where S had 3 Ni at 2.20 Å. At a charge of 0, with one unpaired electron and 68% of the atoms' spin on one Ni, it has 3 Ni at 2.06 to 2.93 Å and 1 Cs at 2.95 Å, where S had 3 Ni at 2.20 Å, and lies 0.6 Å off the site. At a charge of −1, it has 4 Cs at 2.61 to 3.00 Å, where S had 3 Ni at 2.20 Å (of which 3 Ni are now 3.41 Å away), and lies 1.3 Å off the site.", "At a charge of +1 the defect can capture an electron from the conduction-band bottom, which frees 1.56 eV. The atoms then move, by 5.5 amu^½ Å in mass-weighted distance, and give 0.36 eV to phonons, so the emission peaks at 1.19 eV. Of that relaxation, 0.05 eV is the correction for the cell's size, mostly for the ions' polarisation beyond it. The motion and its forces are only those within the cell. By the forces that set off that motion, the phonons' mean energy is 19 meV, and so the Huang–Rhys factor is 19. That makes the band 0.19 eV wide at half its height in the cold, and 0.33 eV at 300 K. The two states' parabolas cross 0.99 eV up, which is the classical barrier to capture without light. Any error in HSE06's gap passes into these energies. Stiff modes rule the phonons' mean energy, so the Huang–Rhys factor is a lower bound. In our tests in GaN, this method's emission peaks were 0.15 to 0.9 eV too low.", "The level (0/−1) lies inside r²SCAN's own conduction band, and would leave the gap if it moved with that edge to HSE06's. Only the nearest neighbours are listed, so longer bonds may be left out.", "Another form of this crystal is 3 meV per atom lower, so this one may be unstable to a distortion that this supercell can't hold."], "on_the_method": {"known_error": "Twenty donors' levels were 0.15 eV from measured ones on average, but the seven deeper than 0.1 eV were 0.4 off and the worst 1.4; formation energies were 0.5 eV off for Schottky and Frenkel pairs, nearly all in halides, and a like calculation of neutral oxygen vacancies was 0.8 eV off."}}, "run_times": {"this_property": ["Our DFT code, r²SCAN single point, 2 runs (18 atoms): 14 s (32 k-points) and 19 s (147 k-points) on 4 vCPUs (AMD EPYC).", "Our DFT code, r²SCAN single point with band energies, 3 runs (18 atoms, 32 k-points): from 10 s (bands at 33 k-points) to 11 s (bands at 42 k-points) on 16 vCPUs (AMD EPYC), summing to 31 s.", "Our DFT code, HSE06 single point with band energies (18 atoms, 50 k-points, bands at 3 k-points): 3.4 min on 16 vCPUs (AMD EPYC).", "Our DFT code, r²SCAN single point with band energies (18 atoms, 50 k-points, bands at 4 k-points): 12 s on 4 vCPUs (AMD EPYC).", "Our DFT code, r²SCAN DFPT Γ-point phonons, permittivity and Born charges with their ground state (18 atoms, 81 k-points, further k-points of its own for the field's response): 85 s on 16 vCPUs (AMD EPYC).", "pydefect, finite-size charge corrections, 10 runs: 2 to 3 s each on 4 vCPUs (AMD EPYC), summing to 24 s.", "Its runs, timed or not, include those on the perfect crystal, and any on an element, but not those behind its hull of competing phases."]}}